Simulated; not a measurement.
{"formula": "C8H9BCuF6N4", "space_group": "P4/nbm", "property": "band gap and magnetic moments under pressure", "method": {"name": "r²SCAN+rVV10, from cells of slightly less and more volume with the shape and atoms relaxed, at 0 K", "program": "dft", "known_error": "In our tests of r²SCAN on nine mostly stiff crystals without moments, the gap's dE/d ln V was on average 1.0 eV from the measured one and its dE/dP 7 meV per GPa, though a soft crystal's error per GPa can be many times that, and those tests say nothing of a magnet's slopes."}, "notes": ["The remaining notes are on the crystal's structure and ground state.", "Without a U, the gap in r²SCAN+rVV10 of a compound with moments on an open d shell can be several times too narrow.", "r²SCAN+rVV10 can choose the wrong magnetic order, or give one to a crystal that really has none."], "caution": "Some of these results are doubtful; see the notes after them.", "structure": {"origin_choice": 2, "cell": {"a": 9.549, "c": 6.597}, "sites": [["Cu", "2a", 0.25, 0.25, 0], ["B", "2d", 0.75, 0.25, 0.5], ["C", "16n", 0.0087, 0.0938, 0.1512], ["N", "8i", 0.1013, 0.1013, 0], ["H", "2b", 0.25, 0.25, 0.5], ["H", "16n", 0.0167, 0.1698, 0.2723], ["F", "4g", 0.25, 0.25, 0.3298], ["F", "8m", 0.1646, 0.8354, 0.3781]], "relaxed_in": "r²SCAN+rVV10", "starting_structure": "a measured one from the Crystallography Open Database"}, "values": {"gap_slope_with_pressure_meV_per_GPa": -14.5, "gap_slope_with_log_volume_eV": 0.53, "least_direct_gap_slope_with_log_volume_eV": 0.52, "log_moment_slope_with_log_volume": null, "hydrostatic_bulk_modulus_GPa": 36.4}, "ground_state": {"method": "r²SCAN+rVV10", "program": "dft", "energy_above_hull_meV_per_atom": 228, "band_gap_eV": 1.46, "magnetic_order": "antiferromagnetic"}, "notes_on_the_results": {"notes": ["With 2% less and more volume (steps of 0.02 in ln V), and the shape and atoms relaxed, in the same magnetic order, the pressure changes by +0.77 and −0.69 GPa, which is a bulk modulus of 36.4 GPa. Each 1% of volume changes a by 0.24% and c by 0.52%.", "The r²SCAN+rVV10 gap changes by −11 meV when squeezed and by +10 meV when stretched, so dE/d ln V is 0.53 eV and dE/dP is −14.5 meV per GPa.", "The gap stays direct, so the least direct gap has nearly the same slope.", "The moments are too weak for a slope, at 0.042 μB per atom. From the squeezed cell to the stretched one, the integral of the spin density's size is 0.042, 0.042 and 0.042 μB per atom.", "Its elastic constants didn't settle whether the structure is mechanically stable, and these results are for it with its symmetry kept.", "A slope of under 1 eV in the volume is within the method's error, so even its sign is unsure."]}, "run_times": {"this_property": ["r²SCAN+rVV10 relaxation in a fixed cell, 5 runs (58 atoms, 72 k-points, spin-polarised): from 44 s (1 step) to 2.2 min (5 steps) on 16 vCPUs (AMD EPYC), summing to 7.7 min.", "r²SCAN+rVV10 single point with band energies, 3 runs (58 atoms, 72 k-points, bands at 45 k-points, spin-polarised): 74 to 89 s each on 16 vCPUs (AMD EPYC), summing to 4.2 min.", "Together these used 3.2 vCPU-hours."]}}